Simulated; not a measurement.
{"what": "The passage of one Bi atom through monolayer 1H-MoS₂ with Nb in place of one Mo.", "series": ["Metals through monolayer 1H-MoS₂ with Nb in place of one Mo (the metal changes)", "Bi through openings in monolayer 1H-MoS₂ (the opening changes)"], "method": "Plane-wave PAW DFT in our DFT code, with a smooth cutoff about 450 eV, Gaussian smearing of 0.01 eV, a dipole correction and a search for lower electronic states at each minimum and top. Structures, and every value that names no other method, are from r²SCAN+rVV10 on Γ alone, at its own lattice constant. The values of HSE06+rVV10, rev-vdW-DF2, RPBE are single points at those structures, and not their own minima or saddles. HSE06's rVV10 has our DFT code's own fitted damping. RPBE has no dispersion. Each value under energies includes the change that r²SCAN+rVV10 gave on a Γ-centred 3×3 k-mesh. The periodic cell is neutral, with one guest, and the sheet free-standing, with no substrate, metal film or field. Energies are static, with no zero-point or thermal terms, and with collinear spin and no spin–orbit coupling.", "search": "The learned potential PET-MAD-S 1.6 proposed the structures: it dropped the atom on up to ten spots of each face (or of one, where they're alike) and put it at 16 random places in the sheet, all within 2.4 Å of the defect's middle, and relaxed 11 ways through, of which 3 had their minima relaxed in DFT. The minima and tops given here were then relaxed in r²SCAN+rVV10, with every atom free and the cell fixed, the tops by a climbing elastic band. The atom was also dropped into the widest channel in r²SCAN+rVV10 itself. The path is the lowest over all those hops, which may be joined through copies by symmetry. Hops that looked far lower than the highest weren't climbed. No path was tried on which the atom stays behind in place of one of the sheet's, so a lower route may exist.", "lab_check": "The barriers are unchecked, as we found no measured one for a metal's passage through a known opening. Against related measurements, mostly on supported sheets or bulk crystals, r²SCAN+rVV10 missed two of our marks. Taking a top under the free atom's energy plus 0.3 eV as passable, it gave 4 of 5 reported outcomes (3 of them inferred with DFT's help), but not the only one that was blocked, Au at bilayer silica. For K on graphene it gave a binding 46% (0.46 eV) stronger, and a height just over 7% lower, than those on graphite, against marks of 25% and 7%. It met our marks on 6 bond lengths in graphene's holes (1.2% off on average; 4 are EXAFS fits of N-doped carbon powders) and on adatoms' sites and magnetism (5 of 6 right, but not Co's site).", "known_errors": "The search can miss a lower path or minimum. A second one, with other random starts and twice the effort, moved 5 of 58 random cases' barriers by over 0.1 eV: one down by 0.4 eV (53%), and four up by 8 to 14%. Another learned potential led DFT to a barrier over 0.1 eV lower in 2 of 27 (by 4 to 5%), and to such a deeper minimum in 1 of 28 (by 7% of its binding). Cells about twice as large moved 10 barriers by 0.05 eV on average (1.5% of their mean, but 45% of the smallest), and their binding energies by up to 7%, though the cases that depend most on the k-mesh weren't among them. In 4 cases VASP, on the same structures, differed by up to 0.02 eV in the barrier (at most 8%) and up to 0.13 eV in the binding energy (29% of that one).", "definitions": "A minimum counts if the guest has pulled none of the sheet's atoms from its place and lies within 3.2 Å of the defect's axis, or else only where no other was found. A landing is the lowest such one that an atom dropped from that side relaxed into, which can lie within the sheet, or at which the proposed paths stopped at over 2.1 Å from the middle on that side, if the way from there has the same top. A barrier is the path's top over that landing, so it leaves out the energy to get away again afterwards. The binding energy is the free atom's and the empty sheet's, less that of the deepest minimum that counts, which needn't lie on the path. A height is over the sheet's middle plane, as that lies about the atom. The solid metal is rhombohedral Bi.", "empty_sheet": {"cell": "Mo26S54Nb1", "unstrained_lattice_constant_A": 3.172, "faces_are_alike": true, "widest_straight_channel_radius_to_the_nuclei_A": 1.82, "cell_moment_muB": {"r²SCAN+rVV10": 1.0, "HSE06+rVV10": 1.0, "rev-vdW-DF2": 1.0, "RPBE": 1.0}, "highest_filled_and_lowest_empty_level_from_the_upper_vacuum_eV": {"r²SCAN+rVV10": [-6.12, -5.98], "HSE06+rVV10": [-6.37, -6.03]}, "about": "This is the lowest form that was found from starts near the plain cut. One whose atoms have hopped to other sites could be lower.", "largest_move_as_the_opening_relaxed_A": 0.05}, "free_atom_moment_muB": {"r²SCAN+rVV10": 3.0, "HSE06+rVV10": 3.0, "rev-vdW-DF2": 3.0, "RPBE": 3.0}, "outcome": "In r²SCAN+rVV10 the cell's moment is 2 μB at the upper landing and 0 at the top, so the barrier assumes that the spin changes freely on the way.", "energies": {"barrier_from_above_eV": {"r²SCAN+rVV10": 7.82, "HSE06+rVV10": 8.03, "rev-vdW-DF2": 7.42, "RPBE": 7.3}, "binding_energy_eV": {"r²SCAN+rVV10": 1.37, "HSE06+rVV10": 1.62, "rev-vdW-DF2": 1.49, "RPBE": 0.87}, "top_over_the_free_atom_eV": {"r²SCAN+rVV10": 6.45, "HSE06+rVV10": 6.42, "rev-vdW-DF2": 5.93, "RPBE": 6.43}, "deepest_minimum_over_the_solid_metal_eV": {"r²SCAN+rVV10": 1.17}, "top_over_the_solid_metal_eV": {"r²SCAN+rVV10": 8.99}, "deepest_minimum_over_an_adatom_on_the_perfect_sheet_eV": {"r²SCAN+rVV10": -1.05, "HSE06+rVV10": -1.25, "rev-vdW-DF2": -1.09, "RPBE": -0.93}, "top_over_an_adatom_on_the_perfect_sheet_eV": {"r²SCAN+rVV10": 6.77, "HSE06+rVV10": 6.78, "rev-vdW-DF2": 6.33, "RPBE": 6.38}}, "agreement": {"barrier_from_above": "The 4 functionals span 0.73 eV (9% of r²SCAN+rVV10's value), and agree on the sign.", "binding_energy": "The 4 functionals span 0.75 eV (55% of r²SCAN+rVV10's value), and agree on the sign.", "top_over_the_free_atom": "The 4 functionals span 0.52 eV (8% of r²SCAN+rVV10's value), and agree on the sign."}, "rates": {"about": "log₁₀ of the passages a second of an atom at the upper landing, by Arrhenius's law with an assumed, and not calculated, attempt frequency of 10¹³ per second. It leaves out getting away on the far side, and the atom's leaving by easier ways.", "at_100_C": {"r²SCAN+rVV10": -92.6, "HSE06+rVV10": -95.5, "rev-vdW-DF2": -87.2, "RPBE": -85.6, "spread_in_decades": 9.9}, "at_400_C": {"r²SCAN+rVV10": -45.5, "HSE06+rVV10": -47.1, "rev-vdW-DF2": -42.6, "RPBE": -41.7, "spread_in_decades": 5.5}}, "landing_from_above": {"height_A": 4.06, "nearest_neighbours_A": {"S": [2.55]}, "guest_hirshfeld_moment_muB": 1.74, "guest_bader_charge_e": 0.59, "largest_move_of_a_sheet_atom_A": 0.05, "cell_moment_muB": {"r²SCAN+rVV10": 2.0, "HSE06+rVV10": 2.0, "rev-vdW-DF2": 2.0, "RPBE": 2.0}, "highest_filled_and_lowest_empty_level_from_the_upper_vacuum_eV": {"r²SCAN+rVV10": [-5.59, -4.34], "HSE06+rVV10": [-5.82, -4.29]}}, "top_of_the_path": {"height_A": -0.24, "nearest_neighbours_A": {"S": [2.48, 2.6, 2.6], "Nb": [2.82], "Mo": [2.98, 2.98]}, "guest_hirshfeld_moment_muB": 0.0, "guest_bader_charge_e": 0.71, "sheet_bonds_opened": ["Mo–Nb from 3.20 to 3.97 Å", "Nb–S from 2.45 to 4.48 Å", "Mo–Nb from 3.20 to 4.14 Å", "Nb–S from 2.45 to 4.48 Å", "Mo–Nb from 3.20 to 3.97 Å", "Mo–Nb from 3.20 to 4.39 Å", "Mo–Nb from 3.20 to 4.14 Å", "Mo–Nb from 3.20 to 4.39 Å", "Nb–S from 2.45 to 5.05 Å", "Mo–S from 2.40 to 4.39 Å", "Mo–S from 2.40 to 4.39 Å"], "largest_move_of_a_sheet_atom_A": 2.47, "cell_moment_muB": {"r²SCAN+rVV10": 0.0, "HSE06+rVV10": 0.0, "rev-vdW-DF2": 0.0, "RPBE": 0.0}, "highest_filled_and_lowest_empty_level_from_the_upper_vacuum_eV": {"r²SCAN+rVV10": [-5.57, -4.99], "HSE06+rVV10": [-5.86, -4.91]}, "energy_of_bending_the_sheet_alone_eV": 10.02}, "path": {"about": "From above to below, in r²SCAN+rVV10, without the finer mesh. Energies count from the landing from above, and the images' include the smearing's entropy.", "steps": [{"minimum_eV": 0.0, "height_A": 4.06, "nearest_neighbours_A": {"S": [2.55]}}, {"hop": "not climbed, as it looked far lower than the highest"}, {"minimum_eV": 1.82, "height_A": 3.09, "nearest_neighbours_A": {"S": [2.31]}}, {"hop": "a copy of another by symmetry", "top_eV": 6.93, "images_height_A": [3.09, 3.11, 3.63, 3.96, 3.77, 2.65, 2.59, 2.24, 1.46], "images_eV": [1.82, 1.91, 2.21, 2.19, 2.46, 2.47, 6.05, 6.93, 6.48], "images_cell_moment_muB": [0, 0, 0, 0, 0, 0, 0, 0, 0]}, {"minimum_eV": 6.48, "height_A": 1.46, "nearest_neighbours_A": {"S": [2.6], "Mo": [2.87, 2.87], "Nb": [2.93]}}, {"hop": "climbed", "top_eV": 7.72, "images_height_A": [1.47, 1.09, 0.23, -0.24, -0.98, -1.66, -2.72, -3.64, -4.06], "images_eV": [6.48, 6.93, 7.06, 7.72, 6.08, 6.65, 3.89, 0.41, 0.0], "images_cell_moment_muB": [0.0, 0.0, 0.0, 0.0, 0.0, 0.0, 2.0, 0.0, 2.0], "its_dips_relaxed": [{"minimum_eV": 6.08, "height_A": -1.0, "nearest_neighbours_A": {"S": [2.48, 2.51, 2.51], "Nb": [2.83]}}]}, {"minimum_eV": 0.0, "height_A": -4.06, "nearest_neighbours_A": {"S": [2.55]}}], "crosses_this_far_from_the_axis_A": 0.5, "higher_paths_tops_eV": [7.8]}, "structures": {"about": "Cartesian positions in Å, from r²SCAN+rVV10, of the guest and of 24 of the sheet's atoms about its way.", "cell": [[14.276, 8.242, 0.0], [-14.276, 8.242, 0.0], [0.0, 0.0, 17.0]], "empty": ["Mo 3.20 -0.01 0.00", "S -3.17 1.83 1.55", "S -3.17 1.83 -1.55", "Nb 0.00 0.00 0.00", "S 1.63 -0.94 1.56", "S 1.63 -0.94 -1.56", "Mo -1.59 2.78 0.00", "S 0.00 1.88 1.56", "S 0.00 1.88 -1.56", "S -1.59 4.60 -1.55", "Mo 1.59 2.78 0.00", "S 3.17 1.83 1.55", "S 3.17 1.83 -1.55", "Mo -1.61 -2.77 0.00", "S 0.00 -3.66 1.55", "S 0.00 -3.66 -1.55", "Mo 1.61 -2.77 0.00", "S -3.19 -3.68 1.55", "S -3.19 -3.68 -1.55", "S -4.78 -0.92 1.55", "S -4.78 -0.92 -1.55", "Mo -3.20 -0.01 0.00", "S -1.63 -0.94 1.56", "S -1.63 -0.94 -1.56"], "landing_from_above": ["Bi -1.92 -1.11 4.04", "Mo 3.20 0.00 0.00", "S -3.18 1.84 1.56", "S -3.18 1.84 -1.55", "Nb 0.04 0.02 -0.01", "S 1.63 -0.94 1.58", "S 1.63 -0.94 -1.58", "Mo -1.59 2.76 0.00", "S 0.01 1.88 1.58", "S 0.01 1.88 -1.58", "S -1.59 4.59 -1.56", "Mo 1.60 2.77 0.00", "S 3.18 1.83 1.55", "S 3.18 1.83 -1.55", "Mo -1.60 -2.79 0.00", "S 0.01 -3.67 1.56", "S 0.00 -3.67 -1.55", "Mo 1.60 -2.76 0.00", "S -3.19 -3.68 1.56", "S -3.18 -3.68 -1.56", "S -4.78 -0.92 1.56", "S -4.78 -0.92 -1.56", "Mo -3.22 0.01 0.00", "S -1.62 -0.93 1.51", "S -1.62 -0.93 -1.55"], "top_of_the_path": ["Bi -0.33 -0.19 -0.31", "Mo 3.29 -0.02 0.05", "S -3.20 1.72 1.41", "S -3.19 1.89 -1.67", "Nb 0.14 0.08 2.46", "S 1.94 -1.16 1.77", "S 1.80 -1.00 -1.56", "Mo -1.67 2.84 -0.03", "S -0.03 2.26 1.77", "S 0.03 2.06 -1.56", "S -1.60 4.63 -1.60", "Mo 1.62 2.86 0.05", "S 3.20 1.85 1.58", "S 3.15 1.82 -1.49", "Mo -1.71 -2.83 -0.26", "S -0.11 -3.63 1.41", "S 0.04 -3.70 -1.67", "Mo 1.63 -2.87 -0.03", "S -3.19 -3.61 1.41", "S -3.26 -3.76 -1.76", "S -4.72 -0.95 1.41", "S -4.89 -0.94 -1.76", "Mo -3.31 -0.06 -0.26", "S -1.43 -0.83 3.63", "S -1.91 -1.10 -2.00"]}, "run_times": ["relaxation with r²SCAN+rVV10 in our DFT code (3 atoms): 6 s on 8 vCPUs (AMD EPYC).", "starting structures, relaxed by the learned potential PET-MAD-S 1.6 (81 atoms): 45 s on 4 vCPUs (AMD EPYC).", "r²SCAN+rVV10 relaxations in our DFT code, with searches for lower electronic states, 18 runs (81 to 82 atoms): 160 to 964 s each on 16 vCPUs (AMD EPYC, Intel Xeon).", "a search for resting places and paths, by the learned potential PET-MAD-S 1.6 (82 atoms): 1,968 s on 8 vCPUs (Intel Xeon).", "r²SCAN+rVV10 climbing elastic band in our DFT code, with a search for lower electronic states at its top, 6 runs (82 atoms): 710 to 3,063 s each on 16 vCPUs (AMD EPYC).", "single points in our DFT code, with searches for lower electronic states, by r²SCAN+rVV10, rev-vdW-DF2, RPBE, 4 runs (1 to 82 atoms): 51 to 792 s each on 16 vCPUs (AMD EPYC).", "HSE06+rVV10 single point in our DFT code, started from r²SCAN+rVV10's, with searches for lower electronic states, 2 runs (82 atoms): 37 to 74 s each on one H100.", "single points in our DFT code, with searches for lower electronic states, by r²SCAN+rVV10 (81 atoms): 607 s on 16 vCPUs (Intel Xeon).", "HSE06+rVV10 single point in our DFT code, started from r²SCAN+rVV10's, with searches for lower electronic states, 2 runs (1 to 81 atoms): 17 to 78 s each on one H200.", "r²SCAN+rVV10 relaxation of the solid metal in our DFT code (2 atoms): 22 s on 8 vCPUs (AMD EPYC)."]}